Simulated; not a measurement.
{"formula": "La2WO6", "space_group": "P2_12_12_1", "property": "point defect", "of": {"defect": "La on W's site", "site": ["W", "4a", 0.0353, 0.3778, 0.1308]}, "method": {"name": "HSE06 supercell at one k-point, with the atoms held where r²SCAN left them after a search in PBEsol, and corrected for its size", "program": "VASP 6.6.1, with our DFT code for the band gap and the permittivities, and pydefect 0.10.1 for the correction"}, "notes": ["Where La has a partly filled d or f shell, its levels are less sure, since its structures and spins come from semilocal functionals, and a hybrid too can misplace such a shell.", "In such a compound of W, HSE06's gap may be too wide as well as too narrow, and the levels' depths err with it.", "The remaining notes are on the crystal's structure and ground state.", "In a wide-gap oxide of Ti, V, Nb, Ta, Mo or W, the gap in r²SCAN is typically 0 to 15% below the measured edge of absorption, by our tests."], "caution": "Some of these results are doubtful; see the notes after them.", "structure": {"cell": {"a": 7.517, "b": 10.39, "c": 12.809}, "sites": [["La", "4a", 0.02, 0.2229, 0.4131], ["La", "4a", 0.0676, 0.0844, 0.9154], ["La", "4a", 0.2367, 0.0476, 0.1739], ["La", "4a", 0.2387, 0.5544, 0.3657], ["W", "4a", 0.0353, 0.3778, 0.1308], ["W", "4a", 0.051, 0.7287, 0.819], ["O", "4a", 0.0011, 0.2928, 0.8162], ["O", "4a", 0.0227, 0.5576, 0.7701], ["O", "4a", 0.0256, 0.2033, 0.081], ["O", "4a", 0.0286, 0.9433, 0.0704], ["O", "4a", 0.0496, 0.5451, 0.2069], ["O", "4a", 0.0986, 0.9474, 0.4814], ["O", "4a", 0.1514, 0.2485, 0.6107], ["O", "4a", 0.1746, 0.6571, 0.9351], ["O", "4a", 0.1747, 0.3042, 0.2485], ["O", "4a", 0.1768, 0.8821, 0.8505], ["O", "4a", 0.1788, 0.8518, 0.2943], ["O", "4a", 0.2509, 0.5897, 0.5556]], "relaxed_in": "r²SCAN", "starting_structure": "a calculated one from the Materials Project"}, "values": {"host_band_gap_eV": 4.75, "stable_charges": [3, 1, -1, -3], "further_charges_may_be_stable": true, "transition_levels": [{"charges": "+3/+1", "above_valence_band_eV": 1.41, "below_conduction_band_eV": 3.34}, {"charges": "+1/-1", "above_valence_band_eV": 1.69, "below_conduction_band_eV": 3.06}, {"charges": "-1/-3", "above_valence_band_eV": 1.96, "below_conduction_band_eV": 2.79}]}, "ground_state": {"method": "r²SCAN", "program": "our DFT code", "energy_above_hull_meV_per_atom": 7, "magnetic_order": "none"}, "notes_on_the_results": {"notes": ["Charges from +3 to −3 were calculated, in a supercell of 144 atoms whose images lie 12.8 Å apart. There, at one mean-value k-point, away from Γ, VASP relaxed 27 defect structures with PBEsol, and then, with r²SCAN, the best at each charge that the defect held. A relaxation stops, often at its first step in the second functional, once it is predicted to gain under 4 meV more in the first or 8 meV in the second, and that gain is counted. One that runs out of steps may have up to 50 meV left. The size correction (after Kumagai and Oba) uses a static permittivity of 28 to 48 by axis. Of two sites it is on the one that is lowest at a charge of −3, by 0.29 eV in PBEsol. Its other charges were started only there, and on another site its levels may differ.", "VASP then ran HSE06 on seven of the defect's structures and on the perfect cell, with the atoms held. Those are the states that were stable in r²SCAN or might become so, with any other spin that lay lowest in PBEsol but that neither of the two could hold, and the hybrid hasn't tested any other charge. The valence-band top is the perfect cell's highest level, moved by r²SCAN's step from its k-point to the true top, and the gap of 4.7 eV is HSE06's by our DFT code. These values leave out spin–orbit coupling, which narrows the ground state's gap by 0.09 eV.", "As the Fermi level rises through the gap, the defect's charge goes from +3 to +1, then −1, then −3. (+3/+1) lies 1.41 eV above the valence-band top and 3.34 eV below the conduction-band bottom. It takes more than one electron at once, but there the charge +2 lies 0.00 eV higher, so near that a negative U isn't shown. (+1/−1) lies 1.69 eV above the valence-band top and 3.06 eV below the conduction-band bottom. It takes more than one electron at once (negative U), and there the charge 0 lies 0.23 eV higher. (−1/−3) lies 1.96 eV above the valence-band top and 2.79 eV below the conduction-band bottom. It takes more than one electron at once (negative U), and there the charge −2 lies 0.28 eV higher.", "Counting from the valence-band top, the study from r²SCAN's energies, in the same gap, has (+3/+2) at 1.25 eV; (+2/+1) at 1.45 eV; (+1/−1) at 1.65 eV; (−1/−3) at 1.79 eV.", "At a charge of −3, it has 6 O at 2.30 to 2.43 Å, where W had 6 O at 1.89 to 2.00 Å, and one O atom has moved 0.7 Å away from the defect's site. At a charge of −1, it has 6 O at 2.19 to 2.43 Å, where W had 6 O at 1.89 to 2.00 Å, and one O atom has moved 1.6 Å off its site, and two O have formed a bond of 1.50 Å. At a charge of +1, it has 6 O at 2.24 to 2.48 Å, where W had 6 O at 1.89 to 2.00 Å, and lies 0.6 Å off the site, and 2 O atoms have moved 1.2 to 1.5 Å off their sites, and two O have formed a bond of 1.48 Å. At a charge of +3, it has 7 O at 2.22 to 2.67 Å, where W had 6 O at 1.89 to 2.00 Å, and lies 1.0 Å off the site, and 2 O atoms have moved 1.4 to 1.5 Å off their sites, and two O have formed a bond of 1.44 Å.", "At a charge of +2, HSE06 leaves a force of 1.4 eV/Å, net of any in the perfect cell, on an atom of a localised state that misses being stable by 0.00 eV, so that state might gain up to some tenths of an eV by relaxing.", "This La has no valence electron left to give once the defect's charge is −3, so at −1, +1 and +3 the further holes are on the host's atoms. Only the nearest neighbours are listed, so longer bonds may be left out.", "The remaining notes are on the crystal's structure and ground state.", "The crystal lies 7 meV per atom above another structure of this formula, one from the Materials Project in space group P2_12_12_1 too but with its atoms arranged differently."], "on_the_method": {"known_error": "This sort of defect wasn't checked systematically, but donors' levels deeper than 0.1 eV were 0.3 eV from measured ones on average, and anion vacancies' 0.5 eV."}}, "run_times": {"this_property": ["Our DFT code, r²SCAN single point (72 atoms, 12 k-points): 78 s on 4 vCPUs (Intel Xeon Platinum 8259CL).", "Our DFT code, HSE06 single point with band energies (72 atoms, 4 k-points, bands at 5 k-points): 13 min on 32 vCPUs (AMD EPYC).", "Our DFT code, r²SCAN single point with band energies (72 atoms, 24 k-points, bands at 4 k-points): 2.6 min on 4 vCPUs (Intel Xeon 6975P-C).", "Our DFT code, r²SCAN DFPT Γ-point phonons, permittivity and Born charges with their ground state (72 atoms, 12 k-points, further k-points of its own for the field's response): 10 min on 16 vCPUs (AMD EPYC).", "pydefect, finite-size charge corrections, 36 runs: 2 to 4 s each on 4 vCPUs, summing to 93 s.", "Its runs, timed or not, include those on the perfect crystal, and the semilocal search for the defect's structures."]}}